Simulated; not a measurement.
{"formula": "TiVGe", "space_group": "I4/mmm", "property": "optical response and colour of a metal", "method": {"name": "r²SCAN", "program": "dft", "known_error": "In our tests on 21 metals, its reflectance near 633 nm missed the measured one by 4 percentage points in the median, but by 19 to 28 in copper, TiN and AuAl₂, and in an earlier test by 38 in VN."}, "notes": ["The spectrum is that of independent particles, without local fields or spin–orbit coupling. The free electrons' damping isn't calculated, but taken as 0.1 eV. The transitions between bands are smeared by 0.1 eV, and their lifetimes, which would smooth peaks and dips, are left out.", "A reflectance is a flat surface's at normal incidence, and the colour is that of its mirror reflection in daylight. They and ε are means over polarisations. The film is free-standing and has that mean ε, and the sunlight is AM1.5G. The sphere is far smaller than the wavelength, and a value for a range is a mean over photon energy.", "These are the figures of the magnetic order that is given, and can change much with that order. The plasma energy and colour can be far off if the moments are false.", "The lowest plasmon is taken as the first energy at which ε₁ rises through zero with an ε₂ under 2, or under 5 if that zero is sharp. The strongest peak of energy loss can lie far higher. Over 8 eV ε₁ often grazes zero, so the plasmon can be many eV wide, and another zero could have counted. Its energy hasn't been tested against measurement."], "caution": "The crystal's structure or ground state is in some doubt; see the notes after the results.", "values": {"unscreened_plasma_energy_of_free_electrons_eV": 3.4, "least_unscreened_plasma_energy_over_polarisations_eV": 2.67, "polarisation_of_plasmon_and_onset": "across c", "lowest_plasmon_eV": 18.76, "interband_onset_eV": null, "reflectance_percent": {"450 nm": 53, "550 nm": 53, "633 nm": 56, "650 nm": 57}, "permittivity_at_633_nm": {"ε1": -0.57, "ε2": 22}, "interband_ε2": {"0.5 eV": 51, "0.75 eV": 40, "1 eV": 38, "1.25 eV": 32, "1.5 eV": 30, "2 eV": 21, "3 eV": 14, "5 eV": 10}, "plasmonic_quality_−ε1/ε2_at_633_nm": 0.03, "colour_CIELAB": {"L*": 78, "a*": 1, "b*": 0, "C*": 1}, "sunlight_absorbed_by_an_opaque_piece_percent": 43, "daylight_through_a_10_nm_film_percent": 22, "width_of_hyperbolic_range_eV": 0.0, "absorption_of_a_small_sphere_in_water_um2_per_um3": {"400 to 700 nm": 14, "700 to 1350 nm": 4.4}, "mean_interband_ε2_from_800_to_2500_nm": 37}, "structure": {"cell": {"a": 3.597, "c": 13.961}, "sites": [["Ti", "4e", 0, 0, 0.1762], ["V", "4c", 0, 0.5, 0], ["Ge", "4e", 0, 0, 0.3644]], "relaxed_in": "r²SCAN", "starting_structure": "a calculated one from the Open Quantum Materials Database"}, "ground_state": {"method": "r²SCAN", "program": "dft", "energy_above_hull_meV_per_atom": 0, "magnetic_order": "antiferromagnetic"}, "notes_on_the_results": {"notes": ["The free electrons' plasma energy is 3.40 eV (3.7 across c and 2.7 along c). The plasmon is given for light polarised across c, where the crystal conducts best. That polarisation's ε₁ first rises through zero at 0.70 eV, but with an ε₂ of 45 that is too damped to count as a plasmon. The lowest zero that is sharp, or has little loss, is the plasmon at 18.76 eV.", "Up to 8 eV, the mean ε₂ of the transitions between bands has a local peak of 9.2 at 7.2 eV. For light polarised across c, the ε₂ of the transitions between bands is already over 1 at 0.3 eV, the lowest energy that is looked at, so no onset is given. A clear window, in which it stays under 1 just above the plasmon, is looked for only where the plasmon lies under 5 eV.", "The absorption of a small sphere of it in water has no strong, clear peak between 0.5 and 5 eV, but rises to 48 μm² per μm³ by 5 eV. The sphere's plasmon needs ε₁ near −3.5 and a small ε₂.", "From 1.98 eV to 2.71 eV, ε₁ is negative for one polarisation and positive for another, and that is the widest of several such stretches. But to count as hyperbolic it has to be larger in size than ε₂ in both, and no such range is 0.05 eV wide. Within that stretch it comes nearest at 2.56 eV, where ε is 1.8 + 19i across c and −4.3 + 18i along c.", "The remaining notes are on the crystal's structure and ground state.", "Only some starts reach its moments, and DFT often gives such a metal moments that the real one lacks, so this one's may not be real."]}, "run_times": {"this_property": ["r²SCAN single point with independent-particle optics (12 atoms, 512 k-points, 96 empty bands, spin-polarised): 42 min on 16 vCPUs (AMD EPYC)."]}}